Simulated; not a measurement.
{"series": "Capture at the levels of Ca_Ga–Ca_Ga in wurtzite GaN", "what_changes": "the charge", "about": "These values are gathered from the members' own records, and the series may have further members that aren't given here. A pair of members is compared in the methods that have both. The methods disagree on it if two put it in opposite orders, each by more than any stated margin, and it's otherwise too close to tell if one is within that margin. Signs are counted likewise. A percentage is null where the mean size is within the margin. Agreement between methods doesn't show that they're right.", "quantities": [{"quantity": "the level above the valence band, in eV", "methods_and_checks": ["DFT, in supercells of 120 to 224 sites, with the screened hybrid HSE06, r²SCAN with 1/ε∞ of exact exchange (DD-r²SCAN), the middle-range hybrid HISS and plain r²SCAN. Each has its own band edges and its own curves, along the line between the two charges' minima. A small v is a vacancy. HSE06's levels passed their lab check, missing 55 measured ones, mostly in Si, Ge and GaN, by 0.13 eV on average (10% of the gap), while HISS's and r²SCAN's failed it. HSE06's differences within a host missed by 0.14 eV, nearly their own mean size, its only three in oxides were about 0.4 eV too shallow, and no gate oxide or silicon nitride was checked."], "members": [{"member": "(0/-1)", "note": "0 is never the stable charge.", "HSE06": 0.48, "DD-r²SCAN": 0.76, "HISS": 0.83, "r²SCAN": 0.17}, {"member": "(-1/-2)", "note": "Its own record has further notes.", "HSE06": 1.24, "DD-r²SCAN": 1.55, "HISS": 1.68, "r²SCAN": 0.77}], "agreement": {"margin": 0.03, "all methods": {"on_each_member's_sign": {"disagree": 0}, "on_each_pair's_order": {"disagree": 0}}, "DD-r²SCAN against HSE06": {"on_each_member's_sign": {"disagree": 0}, "on_each_pair's_order": {"disagree": 0}, "mean_difference": 0.295, "mean_absolute_difference_as_percent_of_the_mean_size": 34.3, "mean_absolute_difference_in_changes_between_members_as_percent_of_their_mean_size": 3.9}, "HISS against HSE06": {"on_each_member's_sign": {"disagree": 0}, "on_each_pair's_order": {"disagree": 0}, "mean_difference": 0.395, "mean_absolute_difference_as_percent_of_the_mean_size": 45.9, "mean_absolute_difference_in_changes_between_members_as_percent_of_their_mean_size": 11.8}, "r²SCAN against HSE06": {"on_each_member's_sign": {"disagree": 0}, "on_each_pair's_order": {"disagree": 0}, "mean_difference": -0.39, "mean_absolute_difference_as_percent_of_the_mean_size": 45.3, "mean_absolute_difference_in_changes_between_members_as_percent_of_their_mean_size": 21.1}}}, {"quantity": "the mean of the two charges' relaxation energies, in eV", "methods_and_checks": ["DFT, in supercells of 120 to 224 sites, with the screened hybrid HSE06, r²SCAN with 1/ε∞ of exact exchange (DD-r²SCAN), the middle-range hybrid HISS and plain r²SCAN. Each has its own band edges and its own curves, along the line between the two charges' minima. A small v is a vacancy. These missed their lab check: 20 in HSE06, mostly in GaN, were too large by 0.17 eV on average (53% of their mean), as an offset and not a factor, though changes within a host were good to 28%."], "members": [{"member": "(0/-1)", "note": "0 is never the stable charge. HSE06's and DD-r²SCAN's rest on an extended curve.", "HSE06": 0.55, "DD-r²SCAN": 0.63, "HISS": 0.74, "r²SCAN": 0.18}, {"member": "(-1/-2)", "note": "Its own record has further notes. r²SCAN's rests on an extended curve.", "HSE06": 0.59, "DD-r²SCAN": 0.62, "HISS": 0.67, "r²SCAN": 0.45}], "agreement": {"margin": 0.03, "all methods": {"on_each_member's_sign": {"disagree": 0}, "on_each_pair's_order": {"agree": 0}}, "DD-r²SCAN against HSE06": {"on_each_member's_sign": {"disagree": 0}, "on_each_pair's_order": {"agree": 0, "disagree": 0}, "mean_difference": 0.055, "mean_absolute_difference_as_percent_of_the_mean_size": 9.6, "mean_absolute_difference_in_changes_between_members_as_percent_of_their_mean_size": 125.0}, "HISS against HSE06": {"on_each_member's_sign": {"disagree": 0}, "on_each_pair's_order": {"agree": 0}, "mean_difference": 0.135, "mean_absolute_difference_as_percent_of_the_mean_size": 23.7, "mean_absolute_difference_in_changes_between_members_as_percent_of_their_mean_size": 275.0}, "r²SCAN against HSE06": {"on_each_member's_sign": {"disagree": 0}, "on_each_pair's_order": {"disagree": 0}, "mean_difference": -0.255, "mean_absolute_difference_as_percent_of_the_mean_size": 44.7, "mean_absolute_difference_in_changes_between_members_as_percent_of_their_mean_size": 575.0}}}, {"quantity": "the classical barrier to capturing an electron, in eV, where the level is in the gap and the curves give one under 2.5", "methods_and_checks": ["DFT, in supercells of 120 to 224 sites, with the screened hybrid HSE06, r²SCAN with 1/ε∞ of exact exchange (DD-r²SCAN), the middle-range hybrid HISS and plain r²SCAN. Each has its own band edges and its own curves, along the line between the two charges' minima. A small v is a vacancy. These missed their lab check: half of 16 in HSE06 were 0.12 to 2.3 eV where the measured activation energy is under 0.09, so a high one doesn't show that the real capture is slow."], "members": [{"member": "(0/-1)", "note": "0 is never the stable charge. HSE06's, DD-r²SCAN's and HISS's rest on an extended curve."}, {"member": "(-1/-2)", "note": "Its own record has further notes."}]}, {"quantity": "the classical barrier to capturing a hole, in eV, where the level is in the gap and the curves give one under 2.5", "methods_and_checks": ["DFT, in supercells of 120 to 224 sites, with the screened hybrid HSE06, r²SCAN with 1/ε∞ of exact exchange (DD-r²SCAN), the middle-range hybrid HISS and plain r²SCAN. Each has its own band edges and its own curves, along the line between the two charges' minima. A small v is a vacancy. These missed their lab check: half of 16 in HSE06 were 0.12 to 2.3 eV where the measured activation energy is under 0.09, so a high one doesn't show that the real capture is slow."], "members": [{"member": "(0/-1)", "note": "0 is never the stable charge. HSE06's, DD-r²SCAN's and HISS's rest on an extended curve.", "HSE06": 0.0, "DD-r²SCAN": 0.02, "HISS": 0.01, "r²SCAN": 0.0}, {"member": "(-1/-2)", "note": "Its own record has further notes. HSE06's, DD-r²SCAN's, HISS's and r²SCAN's rest on an extended curve."}]}]}